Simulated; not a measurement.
{"formula": "In2SnTeO8", "space_group": "Cmmm", "property": "spin–orbit splittings at the band edges", "method": {"name": "r²SCAN with spin–orbit coupling", "program": "dft", "known_error": "In our tests on 11 semiconductors with no atom heavier than tellurium, r²SCAN's split-off energies were typically 5% under the measured ones (in Carrier and Wei, arXiv:cond-mat/0403409), while its gaps are usually too narrow, and its spin splittings have had only one test against measurement (Sakano et al., arXiv:1205.3005)."}, "notes": ["The bands, and so the gap, were made self-consistent with spin–orbit coupling, with no atom moved.", "The crystal has an inversion, which with time reversal keeps every level twofold, so no band's spins are split.", "The remaining notes are on the crystal's structure and ground state.", "The gap of an oxide of Zn, Cd, In or tetravalent Sn in r²SCAN is often half the real one."], "structure": {"cell": {"a": 6.654, "b": 6.955, "c": 6.425}, "sites": [["In", "4k", 0, 0, 0.2501], ["Sn", "2b", 0.5, 0, 0], ["Te", "2c", 0.5, 0, 0.5], ["O", "4g", 0.2028, 0, 0], ["O", "4h", 0.2121, 0, 0.5], ["O", "8n", 0, 0.3172, 0.2696]], "relaxed_in": "r²SCAN", "starting_structure": "a calculated one from the Alexandria database"}, "values": {"r²SCAN_gap_without_the_coupling_eV": 1.36, "r²SCAN_gap_with_the_coupling_eV": 1.37, "valence_top_at": "Γ", "conduction_bottom_at": "Γ", "valence_spin_splitting_meV": 0, "valence_spin_splitting_coefficient_α_eV_Å": 0, "conduction_spin_splitting_meV": 0, "conduction_spin_splitting_coefficient_α_eV_Å": 0}, "ground_state": {"method": "r²SCAN", "program": "dft", "energy_above_hull_meV_per_atom": 49, "magnetic_order": "none"}, "notes_on_the_results": {"notes": ["Without the coupling, neither edge is a threefold level that lies clear of the other bands, so no split-off energy is given."]}, "run_times": {"this_property": ["r²SCAN+SOC single point with band energies (12 atoms, 72 k-points, with a search for the band edges over many further k-points): 11 s on 16 vCPUs (AMD EPYC)."]}}